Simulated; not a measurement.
{"step": "Co(iPr-dad)2* → Co(iPr-dad)* + iPr-dad*", "covered_by": "H*, 9 in the cell, or 6.1 a nm²", "abbreviations": {"iPr-dad": "1,4-diisopropyl-1,4-diazabutadiene, C8H16N2"}, "face": "CoSi₂(111)", "about": "Part of a network of reactions for the thermal atomic layer deposition of CoSi2 on itself. The slab was cut from the crystal at rev-vdW-DF2's lattice (a = 5.349 Å), and is 10.7 Å thick, with its lowest 50% of atoms held and Si outermost. In rev-vdW-DF2 it had the lowest surface energy of 18 endings of 9 low-index faces that aren't polar, each in its smallest cell, at chemical potentials midway between those of the film's equilibria with its two neighbouring solids. In rev-vdW-DF2's tests of this slab with Cl, CO and an adatom, a finer k-mesh than the energies' moved an energy of adsorption by up to 0.02 eV (1.6%), a wider cell (where the site was the same) by 0.01 eV (1.2%), and more held layers by 0.09 eV (7.5%), where the percentages are of those energies' mean size.", "method": "Plane-wave PAW DFT in our DFT code. rev-vdW-DF2 made the structures and vibrations, from starts that learned potentials proposed, and r²SCAN+rVV10, optB88-vdW and RPBE are single points on those structures. optB88-vdW is close kin to rev-vdW-DF2, so their agreement shows little. RPBE has no dispersion, so it binds large fragments too weakly, to the slab and to each other. A star marks what is adsorbed. Energies are electronic, with no zero-point energy unless they say so. PET-MAD ran with D3 dispersion. The slab is Co48Si96, with its lowest 72 atoms held, in a cell of 1.49 nm² by 32.5 Å, with a dipole correction. Its k-mesh is 2×2 shifted for structures and 3×3 shifted for energies, which are extrapolated from a Gaussian smearing of 0.2 eV. Each energy had a search for lower electronic states. rev-vdW-DF2's also tested for a magnet, and the other methods have spin only where it found one. In a bond or a structure the slab's atoms are marked (s) and the layer's (l), and z is from the slab's highest atom under the layer alone. Atoms count as bonded within 1.22 times the sum of their covalent radii plus 0.1 Å, and hollows of different stacking aren't told apart. Wavenumbers are with the slab held still, so by the reduced mass the stretch of a bond to one of its atoms is too low, by up to about half where that atom is much the lighter. The layer is held still too, so the stretch of a heavy atom's bond to one of its light atoms can be several times too low. The layer's copies are spectators, and whatever the equation names is added to them. Every structure has that same count, which stay whole on the slab but are arranged anew, and its energy is taken against the layer alone, as its own search arranged it, which needn't be the lowest way. What is added can squeeze the spectators into the rest of a small cell, which can cost more than on a wide face at this coverage. Only a metal atom that is added, bare or in a complex, may bond to spectators, and not if one of its ligands is their like. Any other bond to one counts as another species, and so as another step. Whether such a layer would form, or last at a process's temperature, isn't tested here. Each reactant and product is at its lowest found, in a cell of its own with the whole layer. But Co(iPr-dad)2* was sought by landing the free molecule, so a lower form may lie behind a barrier. A path may pass through such a form, and the values still count from the given one.", "the_layer_alone_in_rev-vdW-DF2": {"copies_by_their_bonds": {"H to 1 Co and 1 Si": 9}}, "search": "The learned potential PET-MAD began 64 scans, tried tops in 256 further arrangements of the spectators, and refined the lowest. DFT tried 4 of its lowest paths, and a lower one may exist. Moves between sites, of the spectators too, are taken to be faster than the step.", "known_errors": ["Against 15 barriers of small molecules on Ru, Rh, Ir and NiAl, derived from measurements (three are those of functionals that match molecular beams, one of them RPBE), the mean absolute error was 0.41 eV (46% of the mean size) in rev-vdW-DF2, 0.50 (55%) in r²SCAN+rVV10, 0.35 (39%) in optB88-vdW and 0.16 (18%) in RPBE. On average rev-vdW-DF2 put the 7 from the gas 0.56 eV (77%) too low, the 5 splittings on the surface 0.29 eV (31%) too low and the 3 recombinations 0.28 eV (22%) too high. In rev-vdW-DF2, 29 differences between them of over 0.2 eV (0.87 on average) were 58% off, and 86% had the right sign. So rev-vdW-DF2 missed our pass mark (0.2 eV and 25%, with differences under 50% off and 85% right in sign). RPBE met it. Trends between faces are barely tested. No measured case had a halogen, a precursor or a large ligand, or was on Mo or a silicide.", "In all 26 whole reactions that were checked against tabulated enthalpies (of metal halides, carbonyls and RuO₄), all four methods put the way from the gaseous precursor to the film too far uphill, by a mean 1.6 to 1.9 eV a molecule (47% to 57% of the mean size). Their spread doesn't show this error, and how it's shared among the steps is unknown.", "That check is of clean faces. Among spectators only two values were checked, water's binding among O on Ru and CO's barrier to burning among O on Rh (with 0.44 of a layer, against the measured 0.5), and the mean absolute error was 0.18 eV (20% of the mean size) in rev-vdW-DF2, 0.33 (37%) in r²SCAN+rVV10, 0.18 (21%) in optB88-vdW and 0.27 (30%) in RPBE. These are too few for a pass.", "A lower arrangement may exist. A fragment that is no step's reactant has seldom had such a start.", "Of 161 random states and tops on covered faces, a search twice as long from another seed found one lower by over 0.1 eV for 29 (18%), by 1.12 eV at most, and only a higher one for 25. It found one for 1 of the 2 that had none.", "In 14 random cases with no spin in the narrower cells, VASP's r²SCAN+rVV10 gave the saddles' heights over their two ends within 0.008 eV of this program's on average (1.0% of their mean size), and 0.04 eV at worst."], "outcome": "The top is a saddle that was converged on DFT's forces, with a negative curvature along its mode. DFT relaxations from its two sides gave the structures before and after it. Those could stop at 0.05 eV/Å, so either may be a shelf and no true minimum.", "top_above_the_reactants_eV": {"covered": {"rev-vdW-DF2": 1.17, "r²SCAN+rVV10": 1.32, "optB88-vdW": 1.11, "RPBE": 1.94, "range": "0.83 eV, 60% of their mean size (0.21 eV without RPBE)"}, "clean": {"rev-vdW-DF2": 0.62, "r²SCAN+rVV10": 0.35, "optB88-vdW": 0.59, "RPBE": 0.52}}, "top_above_the_free_molecule_eV": {"covered": {"rev-vdW-DF2": -0.16, "r²SCAN+rVV10": -0.1, "optB88-vdW": -0.49, "RPBE": 2.45, "range": "2.94 eV, 368% of their mean size (0.39 eV without RPBE)", "signs": "differ, but only by RPBE's"}, "clean": {"rev-vdW-DF2": -0.88, "r²SCAN+rVV10": -1.09, "optB88-vdW": -1.12, "RPBE": 0.93}}, "rise_of_the_top_from_the_clean_face_eV": {"rev-vdW-DF2": 0.72, "r²SCAN+rVV10": 0.99, "optB88-vdW": 0.62, "RPBE": 1.52, "range": "0.90 eV, 94% of their mean size (0.37 eV without RPBE)", "signs": "agree"}, "rates": {"about": "By transition-state theory, at kT/h over the highest in free energy of the top and the two sides, with no tunnelling, diffusion or count of equivalent paths. Where two fragments meet, a constant is per site, and is to be multiplied by both coverages. The adsorbate's atoms vibrate harmonically on a rigid slab, with imaginary modes and those under 50 cm⁻¹ raised to that, which understates the entropy of what is loosely bound. They leave out the layer's own vibrations and the entropy of its arrangements. The products apart have no energy here, so no rise to them is counted.", "°C": [200, 300, 400], "forward": {"rev-vdW-DF2_zero_point_change_to_the_top_eV": -0.02, "rev-vdW-DF2_prefactor_over_the_top_at_300_°C_per_s": "1.5e+12", "log10_rate_constant_per_s": {"rev-vdW-DF2": [-0.2, 2.0, 3.5], "r²SCAN+rVV10": [-1.7, 0.7, 2.5], "optB88-vdW": [0.5, 2.5, 4.0], "RPBE": [-8.3, -4.7, -2.2], "range": [8.8, 7.2, 6.2], "range_without_RPBE": [2.2, 1.8, 1.5]}}, "from_the_gas": {"about": "Of an ideal gas that is trapped at every collision, and then either leaves or takes this step, on 15 sites a nm². It assumes a free way to where the path begins, which may be a ready hole in the layer, so the real chance may be orders of magnitude lower.", "collisions_per_site_and_s_at_10_Pa": [4400.0, 4000.0, 3700.0], "log10_chance_per_collision_if_the_way_in_is_free": {"rev-vdW-DF2": [-6.5, -6.6, -6.6], "r²SCAN+rVV10": [-7.1, -7.1, -7.1], "optB88-vdW": [-2.9, -3.6, -4.1], "RPBE": [-34.3, -29.5, -26.2], "range": [31.4, 25.9, 22.1], "range_without_RPBE": [4.2, 3.5, 3.0]}}}, "in_rev-vdW-DF2": {"apart": {"Co(iPr-dad)2*": "no bond to the slab"}, "along_the_path": {"before": {"eV_against_the_top_on_the_structures_mesh": -0.54, "parting_Co1–N17_Å": 1.81, "bonded": "Co to 1 Si; N to 1 Si"}, "top": {"eV_against_the_top_on_the_structures_mesh": 0.0, "parting_Co1–N17_Å": 2.49, "bonded": "Co to 1 Co and 1 Si"}, "after": {"eV_against_the_top_on_the_structures_mesh": -0.84, "parting_Co1–N17_Å": 5.05, "bonded": "Co to 1 Co and 3 Si"}}, "at_the_top": {"bonds_to_the_slab_Å": {"Co1–Si(s)": [2.25], "Co1–Co(s)": [2.78]}, "own_bonds_Å": {"C2–C6": 1.53, "C6–C8": 1.53, "C6–N12": 1.46, "N12–C13": 1.28, "C13–C15": 1.47, "C15–N17": 1.29, "N17–C18": 1.49, "C18–C20": 1.53, "C18–C24": 1.53, "C28–C32": 1.53, "C32–C34": 1.53, "Co1–N38": 1.89, "C32–N38": 1.48, "N38–C39": 1.32, "C39–C41": 1.4, "Co1–N43": 1.93, "C41–N43": 1.33, "N43–C44": 1.47, "C44–C46": 1.53, "C44–C50": 1.53}, "bader_charge_e": 0.1, "bader_charges_e": {"Co1": 0.54, "C2": 0.03, "C6": 0.34, "C8": 0.01, "N12": -1.06, "C13": 0.66, "C15": 0.62, "N17": -1.07, "C18": 0.31, "C20": 0.01, "C24": 0.03, "C28": 0.03, "C32": 0.33, "C34": 0.01, "N38": -1.05, "C39": 0.51, "C41": 0.49, "N43": -1.05, "C44": 0.32, "C46": 0.0, "C50": 0.02}, "work_function_eV": {"the_layer_alone": 4.53, "with_it": 3.45}, "moment_of_the_cell_μB": 1.1, "wavenumbers_cm-1": "67i 31 44 49 60 67 72 74 80 91 93 99 102 104 110 116 123 135 146 162 171 184 208 217 227 234 245 248 260 261 271 272 283 289 313 320 344 369 372 386 395 413 427 451 473 486 495 516 538 564 608 695 700 760 782 815 837 843 850 868 891 895 897 899 902 918 919 922 924 933 954 955 1001 1014 1060 1083 1087 1097 1100 1115 1120 1133 1135 1141 1143 1155 1159 1232 1254 1260 1263 1264 1276 1282 1320 1322 1332 1334 1338 1339 1352 1353 1356 1359 1366 1385 1397 1421 1421 1423 1425 1427 1428 1430 1435 1436 1442 1443 1445 1447 1452 1454 1456 1470 1504 1519 1631 2804 2827 2896 2911 2926 2929 2930 2932 2933 2939 2940 2945 2953 2970 2992 2993 2997 2998 2998 3002 3004 3006 3009 3010 3013 3019 3027 3027 3033 3045 3074 3108", "to_the_nearest_spectators_Å": ["H45–H(l) 2.24", "H21–H(l) 2.40", "C8–H(l) 2.87"], "structure_Å": "Co1 0.00 0.00 2.06; C2 5.65 -2.27 3.76; H3 6.71 -2.52 3.57; H4 5.48 -2.32 4.85; H5 5.47 -1.25 3.41; C6 4.74 -3.25 3.02; H7 4.99 -3.16 1.93; C8 5.02 -4.70 3.43; H9 4.72 -4.87 4.48; H10 6.10 -4.90 3.35; H11 4.51 -5.43 2.79; N12 3.36 -2.80 3.10; C13 2.41 -3.64 3.22; H14 2.59 -4.73 3.31; C15 0.99 -3.32 3.38; H16 0.45 -4.16 3.84; N17 0.33 -2.25 3.06; C18 -1.09 -2.24 3.54; H19 -1.60 -1.56 2.84; C20 -1.84 -3.57 3.51; H21 -1.67 -4.11 2.57; H22 -2.92 -3.37 3.60; H23 -1.57 -4.23 4.36; C24 -1.10 -1.63 4.94; H25 -2.14 -1.54 5.30; H26 -0.55 -2.28 5.64; H27 -0.64 -0.63 4.95; C28 2.67 -0.31 4.90; H29 2.48 0.48 5.64; H30 1.91 -1.09 5.02; H31 3.66 -0.75 5.11; C32 2.65 0.26 3.48; H33 2.83 -0.56 2.78; C34 3.74 1.33 3.30; H35 3.66 1.79 2.30; H36 3.67 2.12 4.06; H37 4.73 0.86 3.39; N38 1.30 0.78 3.18; C39 0.89 1.85 3.83; H40 1.55 2.43 4.48; C41 -0.47 2.14 3.68; H42 -0.94 3.02 4.13; N43 -1.16 1.24 2.98; C44 -2.60 1.47 2.79; H45 -2.75 1.40 1.69; C46 -3.11 2.84 3.23; H47 -4.15 2.95 2.89; H48 -2.54 3.67 2.79; H49 -3.11 2.95 4.33; C50 -3.46 0.38 3.42; H51 -3.31 0.35 4.51; H52 -4.52 0.60 3.22; H53 -3.25 -0.61 3.01; Co(s) -0.71 -0.71 -0.54; Si(s) 0.39 1.16 0.17; H(l) -4.82 1.16 0.85; H(l) -0.32 -5.15 0.88; H(l) 6.20 -5.13 0.85"}}, "notes": ["The top's structure and vibrations were found without spin. Its single point has spin, which lowers it by 0.11 eV in rev-vdW-DF2.", "In RPBE the reactant lies above the free molecule at this structure, so barriers and rates from that state mean little there."], "doubts": ["The barrier to getting through the layer from the gas has no estimate here, and may be what limits this step.", "Some of these results are doubtful; see the notes after them."], "notes_on_the_results": {"doubts": ["The top has a force of 0.69 eV/Å in the run that gave its energy."]}, "run_times": ["a search for a fragment's layers with the learned potential PET-MAD (179 atoms): 4,039 s on 16 vCPUs (Intel Xeon).", "anneals by molecular dynamics, and relaxations with a learned potential, and not DFT (153 atoms): 108 s on one shared H100.", "relaxations with a learned potential, and not DFT (153 atoms): 1 s on one shared H100.", "rev-vdW-DF2 relaxation of a slab in our DFT code, 4 runs (153 atoms): 73 to 354 s each on 16 vCPUs (AMD EPYC, Intel Xeon).", "rev-vdW-DF2 single point on a slab in our DFT code, with a search for lower electronic states, 3 runs (153 atoms): 175 to 980 s each on 16 vCPUs (AMD EPYC, Intel Xeon).", "a search for a fragment's poses with the learned potential PET-MAD (197 atoms): 2,518 s on 16 vCPUs (AMD EPYC).", "a search for a step's saddles with the learned potential PET-MAD, 2 runs (197 to 206 atoms): 11,599 to 13,848 s each on 16 vCPUs (AMD EPYC, Intel Xeon).", "a search for a fragment's poses among spectators with the learned potential PET-MAD (206 atoms): 1,763 s on 16 vCPUs (Intel Xeon).", "rev-vdW-DF2 search for a saddle and its ends in our DFT code, with the learned potential PET-MAD choosing the steps, 2 runs (206 atoms): 8,115 to 8,165 s each on 16 vCPUs (AMD EPYC, Intel Xeon).", "r²SCAN+rVV10 single point on a slab in our DFT code, with a search for lower electronic states (153 atoms): 431 s on 16 vCPUs (Intel Xeon).", "optB88-vdW single point on a slab in our DFT code, with a search for lower electronic states (153 atoms): 92 s on 16 vCPUs (AMD EPYC).", "RPBE single point on a slab in our DFT code, with a search for lower electronic states (153 atoms): 82 s on 16 vCPUs (AMD EPYC).", "rev-vdW-DF2 single point on a slab in our DFT code, with a search for lower electronic states, 2 runs (206 atoms): 883 to 1,266 s each on 32 vCPUs (AMD EPYC, Intel Xeon).", "r²SCAN+rVV10 single point on a slab in our DFT code, with a search for lower electronic states, 2 runs (206 atoms): 859 to 1,623 s each on 32 vCPUs (AMD EPYC, Intel Xeon).", "optB88-vdW single point on a slab in our DFT code, with a search for lower electronic states, 2 runs (206 atoms): 463 to 842 s each on 32 vCPUs (AMD EPYC, Intel Xeon).", "RPBE single point on a slab in our DFT code, with a search for lower electronic states, 2 runs (206 atoms): 370 to 470 s each on 32 vCPUs (AMD EPYC, Intel Xeon).", "rev-vdW-DF2 force constants of an adsorbate by finite differences in our DFT code, 18 runs (206 atoms): 1,182 to 5,288 s each on 16 vCPUs (AMD EPYC, Intel Xeon)."]}